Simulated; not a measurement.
{"formula": "HfNiCuIn", "space_group": "F-43m", "property": "surface energy and work function", "of": {"face": "(1 0 0)", "termination": "half a plane of NiCu, with HfIn at 1.57 Å beneath it as cut"}, "method": {"name": "r²SCAN on a slab", "program": "dft", "known_error": "In our r²SCAN tests, work functions were 0.2 eV too low on average and up to 0.7 (37 faces of 16 crystals), and five elements' mean surface energies within 21% of measurement; compounds' are untested."}, "notes": ["The slab has no spin, so any moment that Ni would take up at the face is left out.", "The surface stress is rough: in our test on one face of a metal, it went from 0.8 to 1.9 N/m with the mesh and the thickness.", "The cut leaves half of one plane on each side, and a face that ends in a whole plane can have very different values.", "The cut breaks 20.3 Ni–Cu (3.14 Å), 10.1 Cu–In (2.72 Å), 10.1 Hf–Cu (2.72 Å), 10.1 Hf–In (3.14 Å), 10.1 Hf–Ni (2.72 Å) and 10.1 Ni–In (2.72 Å) bonds per nm², for the two new faces together.", "The slab is bare and stoichiometric. A learned potential (PET-OMat) chose its cut and starting positions, from which r²SCAN relaxed it. A reconstruction may have been missed, and no other thickness was tried.", "The values leave out spin–orbit coupling."], "values": {"surface_energy_J_per_m2": 2.08, "work_function_eV": 4.26, "tensile_surface_stress_averaged_over_directions_N_per_m": 1.6, "outer_atoms_move_out_from_slab_middle_A": {"Ni": -0.29, "Cu": -0.13}}, "structure": {"cell": {"a": 6.284}, "sites": [["Hf", "4a", 0, 0, 0], ["Ni", "4c", 0.25, 0.25, 0.25], ["Cu", "4d", 0.75, 0.75, 0.75], ["In", "4b", 0.5, 0.5, 0.5]], "relaxed_in": "r²SCAN", "starting_structure": "a calculated one from the Alexandria database", "slab": {"atoms": 40, "thickness_A": 15.7, "surface_cell": {"a": 6.28, "b": 6.28, "gamma": 90.0}}}, "ground_state": {"method": "r²SCAN", "program": "dft", "energy_above_hull_meV_per_atom": 13, "magnetic_order": "none"}, "notes_on_the_results": {"notes": ["Another cut of this face gives 2.03 J/m², as the mean of its two sides.", "Another cut of this face gives 2.06 J/m², as the mean of its two sides."]}, "run_times": {"this_property": ["The learned potential PET-OMat, first guess at the structure, which DFT may not use (4 atoms): 9 s on 4 vCPUs (AMD EPYC).", "The learned potential PET-OMat, screening and relaxations of candidate slabs, 3 runs (at most 112 atoms): from 20 s (1 face) to 72 s (8 faces) on 16 vCPUs, summing to 2.0 min.", "r²SCAN relaxation in a fixed cell, 6 runs (cell with vacuum): from 27 s (16 atoms, 81 k-points, 5 steps) to 2.0 min (28 atoms, 54 k-points, 5 steps) on 16 vCPUs, summing to 6.2 min.", "r²SCAN single point, 8 runs: from 9 s (16 atoms, 169 k-points, cell with vacuum) to 4.2 min (40 atoms, 91 k-points, cell with vacuum) on 16 vCPUs, summing to 11 min.", "r²SCAN single point, 4 runs: from 64 s (4 atoms, 3,042 k-points) to 2.2 min (4 atoms, 3,510 k-points) on 4 vCPUs (Intel Xeon), summing to 6.5 min.", "Together these used 5.5 vCPU-hours.", "These runs were for 6 cuts of its faces together."]}}